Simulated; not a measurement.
{"formula": "HfB2", "space_group": "P6/mmm", "property": "relaxed structure and ground state", "method": {"name": "rVV10", "program": "VASP 6.6.1", "in_general": "The crystal is relaxed with density functional theory in VASP, a plane-wave PAW code, using rVV10, a nonlocal van der Waals functional, with spin. DFT starts from a learned potential's guess (PET-MAD or PET-OMat) where that lies near the starting structure, and from the starting structure too where the guess goes far. A few collinear magnetic orders are tried wherever a moment survives, and the relaxation keeps the starting symmetry unless such an order lowers it. All this is at 0 K, for perfectly ordered crystals, without zero-point energy, spin–orbit coupling or a Hubbard U. VASP gives the energies, forces and stresses, and our own optimiser moves the atoms and the cell, with the stress corrected for the finite cutoff."}, "values": {"volume_Å3_per_atom": 10.06, "density_g_per_cm3": 11.01, "formation_energy_eV_per_atom": -0.928, "band_gap_eV": 0.0, "magnetic_order": "none"}, "structure": {"cell": {"a": 3.148, "c": 3.516}, "sites": [["Hf", "1a", 0, 0, 0], ["B", "2d", "1/3", "2/3", 0.5]], "relaxed_in": "rVV10", "starting_structure": "a measured one from the Crystallography Open Database", "before_relaxation": {"space_group": "P6/mmm", "cell": {"a": 3.14, "c": 3.48}, "sites": [["Hf", "1a", 0, 0, 0], ["B", "2d", "1/3", "2/3", 0.5]]}}, "measured": ["Measured at an unlisted temperature: a = 3.140 Å and c = 3.480 Å (Holleck, Journal of Nuclear Materials, 1967; COD 1510711). The relaxed volume is 1.6% larger."], "notes_on_the_results": {"notes": ["Relaxed HfB₂: space group P6/mmm, 3 atoms in the primitive cell, 10.06 Å³ per atom, 11.01 g/cm³", "Neighbours: Hf has 12 B at 2.53 Å and 8 Hf (6 at 3.15 and 2 at 3.52 Å). B has 3 B at 1.82 Å and 6 Hf at 2.53 Å.", "Formation energy: −0.928 eV per atom, from hcp Hf (space group P6_3/mmc) and α-rhombohedral B (space group R-3m).", "Magnetism: no moments. No lower state came from starting with parallel spins.", "Band gap (rVV10): none, so it is a metal. Its electrons could fill whole bands, but these overlap the next by at least 1.46 eV. The density of states at the Fermi level, averaged over about 0.1 eV, is 0.09 per eV per atom."]}, "run_times": {"this_calculation": ["VASP, rVV10 single point, 3 runs (3 atoms, light settings): from 10 s (180 k-points, spin-polarised) to 13 s (900 k-points) on 16 vCPUs, summing to 36 s.", "The learned potential PET-OMat, finite-difference Hessian to precondition DFT's relaxation, 2 runs (3 atoms): 8 to 10 s each on 4 vCPUs (AMD EPYC).", "VASP, rVV10 relaxation, 2 runs (3 atoms, 3 steps): 31 s (900 k-points) and 2.8 min (4,335 k-points) on 16 vCPUs.", "VASP, rVV10 single point with band energies (3 atoms, 1,617 k-points, bands at 288 k-points): 18 s on 16 vCPUs (AMD EPYC).", "Together these used 68 vCPU-minutes."]}}